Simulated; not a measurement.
{"material": "amorphous B₀.₆Ta₀.₄O₁.₉ on monolayer MoSe₂", "family": "amorphous insulators on monolayer channels", "design": {"channel": "MoSe2", "host": "B", "guest": "Ta", "share": 0.4, "nitrogen": 0}, "what": "one cell of amorphous B₀.₆Ta₀.₄O₁.₉", "formula": "Ta16B24O76", "method": "Quenched from the melt with the learned potential PET-MAD, which also gave the vibrations, and relaxed with its cell in r²SCAN (our DFT code). The gap with vibrations is from one snapshot, so its difference from the gap at rest is noisy. A gap is at Γ. It passes over one filled level for every 20 anions, and up to as many empty ones that are spread over fewer than ten atoms. The optical permittivity is from r²SCAN in VASP.", "check_against_measurements": {"summary": "This method failed its check, against 20 barriers for holes by photoemission on MoS₂ and WS₂ of one or more layers. A change of insulator was 1.31 eV off (root mean square), where 0.5 was allowed and predicting no change gives 1.28. The values were 1.0 eV off, and the worst, one each of TiO₂ and ZnO, 2.5 eV. Three changes of channel on silica were 0.95 eV off, against 0.57. Six conduction edges by internal photoemission were from 0.4 eV too low to 1.4 eV too high. These figures are from before hydrogen was tethered to the anions in the melt. The channel's gap, which the barrier for electrons subtracts, is unchecked, as are the density, the permittivity and the bonds.", "properties": {}}, "caveats": ["By our own rule, a cell is partly crystallised if its cations' strongest Bragg peak is over half a perfect crystal's. Glassy ones have 0.15 to 0.4 of it, and some lie between.", "The hybrid's gaps of these glasses can miss those of real films by about 2 eV either way. Silica's is 9.9 eV against a measured 8.9 (Afanas'ev and Stesmans, 2000)."], "quench_ps": 13.8, "partly_crystallised": false, "density_g_cm3": 4.397, "optical_permittivity_zz": 2.995, "gap_ev": {"r2scan": 4.245, "hse06": 5.346, "dielectric_dependent_pbe0": 6.926, "dielectric_dependent_pbe0_with_vibrations": 6.663}, "cations": {"B": {"anions_around": 3.0, "median_bond_angstrom": 1.362}, "Ta": {"anions_around": 5.375, "median_bond_angstrom": 1.931}}, "largest_force_left_ev_angstrom": 0.04, "structure_from_learned_potential": {"lattice_angstrom": [[11.712, 0.0, 0.0], [0.0, 11.712, 0.0], [0.0, 0.0, 11.712]], "sites_fractional": [["O", 0.5181, 0.6495, 0.3879], ["O", 0.6728, 0.2076, 0.933], ["O", 0.4406, 0.0605, 0.4034], ["O", 0.3418, 0.2374, 0.2346], ["O", 0.4626, 0.1117, 0.9007], ["O", 0.5332, 0.9627, 0.5509], ["O", 0.1575, 0.9978, 0.0167], ["Ta", 0.86, 0.4131, 0.9649], ["O", 0.2032, 0.5015, 0.8674], ["O", 0.6951, 0.0446, 0.047], ["O", 0.5165, 0.7302, 0.8064], ["O", 0.0104, 0.3719, 0.4106], ["O", 0.1252, 0.487, 0.6064], ["O", 0.3912, 0.7284, 0.9623], ["B", 0.2087, 0.447, 0.5352], ["O", 0.3019, 0.5138, 0.5217], ["Ta", 0.5413, 0.4586, 0.9978], ["B", 0.1449, 0.7187, 0.9517], ["O", 0.3297, 0.5251, 0.3025], ["O", 0.5287, 0.8512, 0.0299], ["O", 0.073, 0.0989, 0.7102], ["Ta", 0.0033, 0.6033, 0.1799], ["Ta", 0.4842, 0.318, 0.2212], ["B", 0.3497, 0.988, 0.4022], ["Ta", 0.7489, 0.211, 0.4904], ["O", 0.7745, 0.5925, 0.4618], ["B", 0.6174, 0.7408, 0.7497], ["O", 0.8757, 0.2633, 0.0557], ["O", 0.3512, 0.8907, 0.3397], ["B", 0.8111, 0.8609, 0.6091], ["B", 0.9381, 0.8302, 0.7748], ["B", 0.2161, 0.9002, 0.0317], ["O", 0.949, 0.5739, 0.3253], ["O", 0.9492, 0.0008, 0.293], ["O", 0.6921, 0.2922, 0.6222], ["O", 0.7346, 0.9428, 0.5694], ["B", 0.8337, 0.0269, 0.3046], ["O", 0.9111, 0.5053, 0.1025], ["O", 0.7468, 0.8276, 0.0628], ["O", 0.6815, 0.7663, 0.4178], ["Ta", 0.9426, 0.1947, 0.7314], ["O", 0.9332, 0.8192, 0.8919], ["B", 0.5285, 0.0549, 0.4776], ["O", 0.8347, 0.7632, 0.5499], ["O", 0.9599, 0.7558, 0.1534], ["B", 0.762, 0.7068, 0.476], ["O", 0.0866, 0.1857, 0.4124], ["O", 0.7763, 0.3537, 0.4156], ["O", 0.1827, 0.7413, 0.8436], ["Ta", 0.6236, 0.9165, 0.1503], ["B", 0.299, 0.4381, 0.8919], ["B", 0.6256, 0.9063, 0.5924], ["B", 0.1449, 0.8032, 0.7544], ["O", 0.0868, 0.6202, 0.9828], ["O", 0.5489, 0.4061, 0.8428], ["O", 0.2774, 0.717, 0.2798], ["O", 0.6988, 0.5037, 0.7127], ["Ta", 0.4383, 0.5153, 0.4314], ["O", 0.2507, 0.1743, 0.0696], ["O", 0.5719, 0.8014, 0.257], ["B", 0.2143, 0.0993, 0.9878], ["Ta", 0.5552, 0.1476, 0.0314], ["O", 0.0342, 0.8003, 0.7173], ["O", 0.4776, 0.2931, 0.043], ["O", 0.8839, 0.0822, 0.8373], ["O", 0.0254, 0.4327, 0.9332], ["B", 0.2558, 0.8262, 0.3118], ["B", 0.4159, 0.8287, 0.0162], ["O", 0.7047, 0.4263, 0.0121], ["O", 0.0569, 0.9841, 0.5152], ["O", 0.8628, 0.2918, 0.8433], ["O", 0.6066, 0.14, 0.4763], ["O", 0.852, 0.8789, 0.716], ["Ta", 0.3658, 0.1912, 0.7942], ["O", 0.1585, 0.5698, 0.204], ["B", 0.0996, 0.2982, 0.4324], ["O", 0.2152, 0.8783, 0.6971], ["Ta", 0.8833, 0.4721, 0.4407], ["O", 0.3762, 0.4791, 0.9655], ["O", 0.831, 0.5388, 0.8605], ["Ta", 0.8961, 0.8583, 0.0429], ["O", 0.2539, 0.015, 0.4652], ["O", 0.3311, 0.9027, 0.049], ["O", 0.1983, 0.3436, 0.4785], ["O", 0.4764, 0.2579, 0.6954], ["O", 0.7486, 0.9664, 0.2546], ["Ta", 0.0949, 0.0265, 0.3595], ["O", 0.3019, 0.1121, 0.6654], ["O", 0.8684, 0.1667, 0.5951], ["B", 0.0283, 0.4293, 0.6347], ["O", 0.1501, 0.8736, 0.3165], ["Ta", 0.1784, 0.016, 0.6213], ["O", 0.5209, 0.4645, 0.1633], ["O", 0.717, 0.6902, 0.7842], ["O", 0.5121, 0.4829, 0.5767], ["O", 0.5629, 0.6161, 0.9677], ["O", 0.9078, 0.0133, 0.0515], ["B", 0.7483, 0.5761, 0.787], ["B", 0.5885, 0.7371, 0.352], ["Ta", 0.5822, 0.3889, 0.6868], ["B", 0.4931, 0.6908, 0.9138], ["O", 0.0298, 0.3287, 0.6903], ["B", 0.1046, 0.5133, 0.925], ["O", 0.8107, 0.1189, 0.373], ["O", 0.511, 0.0323, 0.1455], ["O", 0.603, 0.2219, 0.1968], ["O", 0.4948, 0.3774, 0.3757], ["O", 0.9258, 0.4748, 0.5957], ["O", 0.1541, 0.7991, 0.0348], ["Ta", 0.8167, 0.1419, 0.9732], ["B", 0.2564, 0.6037, 0.2623], ["O", 0.311, 0.3354, 0.836], ["O", 0.1993, 0.0895, 0.2466], ["B", 0.2628, 0.1653, 0.186], ["O", 0.6127, 0.8091, 0.6551], ["O", 0.2343, 0.1211, 0.8783]]}, "structure_after_r2scan": {"lattice_angstrom": [[12.043, -0.296, -0.148], [-0.296, 11.516, 0.366], [-0.148, 0.366, 11.922]], "sites_fractional": [["O", 0.5332, 0.6406, 0.4003], ["O", 0.6637, 0.2102, 0.9218], ["O", 0.4213, 0.0792, 0.4266], ["O", 0.3385, 0.2384, 0.2189], ["O", 0.4535, 0.1027, 0.9162], ["O", 0.5401, 0.9543, 0.5262], ["O", 0.1759, 0.962, 0.0398], ["Ta", 0.8564, 0.4189, 0.966], ["O", 0.1975, 0.4851, 0.8764], ["O", 0.6942, 0.0487, 0.0473], ["O", 0.5227, 0.7231, 0.7743], ["O", 0.0089, 0.3832, 0.4135], ["O", 0.1438, 0.4856, 0.605], ["O", 0.4122, 0.7504, 0.9271], ["B", 0.2176, 0.4387, 0.5383], ["O", 0.3201, 0.4914, 0.5284], ["Ta", 0.5451, 0.4645, 0.9774], ["B", 0.161, 0.7014, 0.9624], ["O", 0.3318, 0.5428, 0.3124], ["O", 0.5476, 0.8477, 0.0342], ["O", 0.0624, 0.1079, 0.7175], ["Ta", 0.012, 0.6075, 0.1693], ["Ta", 0.4809, 0.3208, 0.2046], ["B", 0.3306, 0.0043, 0.426], ["Ta", 0.7485, 0.2063, 0.4909], ["O", 0.7972, 0.6093, 0.4582], ["B", 0.6194, 0.7219, 0.7177], ["O", 0.8572, 0.2675, 0.0572], ["O", 0.3307, 0.9029, 0.3726], ["B", 0.8117, 0.8737, 0.6071], ["B", 0.9214, 0.8335, 0.7855], ["B", 0.246, 0.8733, 0.0433], ["O", 0.945, 0.5771, 0.3071], ["O", 0.9398, 0.0036, 0.2988], ["O", 0.6754, 0.2498, 0.623], ["O", 0.7374, 0.9572, 0.564], ["B", 0.8309, 0.035, 0.3125], ["O", 0.9108, 0.5161, 0.0907], ["O", 0.7581, 0.8306, 0.0928], ["O", 0.6913, 0.7725, 0.4157], ["Ta", 0.938, 0.2027, 0.7361], ["O", 0.9104, 0.8303, 0.9002], ["B", 0.5258, 0.0584, 0.4651], ["O", 0.8423, 0.7844, 0.5465], ["O", 0.9866, 0.7656, 0.1386], ["B", 0.7761, 0.7215, 0.4739], ["O", 0.0733, 0.196, 0.3993], ["O", 0.7783, 0.3612, 0.4309], ["O", 0.1743, 0.742, 0.8541], ["Ta", 0.6287, 0.9175, 0.1583], ["B", 0.2981, 0.4327, 0.8866], ["B", 0.632, 0.9047, 0.5708], ["B", 0.1251, 0.8047, 0.7695], ["O", 0.0981, 0.6005, 0.9933], ["O", 0.5563, 0.4233, 0.825], ["O", 0.255, 0.726, 0.3129], ["O", 0.7253, 0.4659, 0.6931], ["Ta", 0.4431, 0.5032, 0.4287], ["O", 0.2403, 0.1604, 0.0691], ["O", 0.5694, 0.7999, 0.2648], ["B", 0.2157, 0.0732, 0.9992], ["Ta", 0.5557, 0.1501, 0.0306], ["O", 0.0147, 0.7943, 0.7423], ["O", 0.4781, 0.295, 0.028], ["O", 0.8678, 0.0839, 0.8345], ["O", 0.0207, 0.4176, 0.944], ["B", 0.2372, 0.835, 0.3436], ["B", 0.4395, 0.8298, 0.0048], ["O", 0.7027, 0.4337, 0.0023], ["O", 0.0411, 0.9985, 0.5237], ["O", 0.8586, 0.2919, 0.8491], ["O", 0.6081, 0.1404, 0.4448], ["O", 0.8428, 0.8816, 0.7168], ["Ta", 0.3556, 0.1828, 0.8076], ["O", 0.1572, 0.5714, 0.221], ["B", 0.0913, 0.3057, 0.4302], ["O", 0.188, 0.8859, 0.7054], ["Ta", 0.8906, 0.484, 0.4384], ["O", 0.3833, 0.4835, 0.9412], ["O", 0.8364, 0.5351, 0.844], ["Ta", 0.8966, 0.8708, 0.0484], ["O", 0.2358, 0.0329, 0.4789], ["O", 0.3574, 0.8931, 0.0463], ["O", 0.1906, 0.3399, 0.4812], ["O", 0.4774, 0.2425, 0.721], ["O", 0.7422, 0.9798, 0.2638], ["Ta", 0.0828, 0.0337, 0.3677], ["O", 0.2867, 0.1231, 0.6759], ["O", 0.8718, 0.1827, 0.5982], ["B", 0.0393, 0.443, 0.6322], ["O", 0.1345, 0.8782, 0.3452], ["Ta", 0.16, 0.0292, 0.6301], ["O", 0.5165, 0.47, 0.1411], ["O", 0.7077, 0.6579, 0.7489], ["O", 0.5262, 0.4507, 0.5655], ["O", 0.5662, 0.627, 0.9501], ["O", 0.909, 0.029, 0.0475], ["B", 0.756, 0.552, 0.7616], ["B", 0.5965, 0.7355, 0.3596], ["Ta", 0.5907, 0.3647, 0.6842], ["B", 0.5012, 0.6982, 0.885], ["O", 0.0217, 0.3464, 0.7002], ["B", 0.1049, 0.495, 0.9351], ["O", 0.8178, 0.1252, 0.3803], ["O", 0.5184, 0.0276, 0.149], ["O", 0.5969, 0.2292, 0.1868], ["O", 0.4885, 0.3768, 0.3557], ["O", 0.9499, 0.5002, 0.5844], ["O", 0.2004, 0.7607, 0.0496], ["Ta", 0.8076, 0.1501, 0.9643], ["B", 0.2487, 0.6141, 0.282], ["O", 0.3046, 0.3279, 0.8361], ["O", 0.1876, 0.0947, 0.2534], ["B", 0.2544, 0.1628, 0.184], ["O", 0.6253, 0.7969, 0.6248], ["O", 0.2323, 0.0928, 0.889]]}, "run_times": ["r²SCAN and HSE06 on the channel in our DFT code, 2 runs (3 to 12 atoms): 10 to 58 s each on 16 vCPUs (AMD EPYC).", "melt, quench and vibrations of the glass with PET-MAD, 6 runs (116 atoms): 1,143 to 2,749 s each on 4 vCPUs (AMD EPYC, Intel Xeon).", "r²SCAN relaxation of the glass in our DFT code, 6 runs (116 atoms): 215 to 746 s each on 16 vCPUs (AMD EPYC, Intel Xeon).", "levels of the glass in our DFT code, once with HSE06 and twice with dielectric-dependent PBE0, 6 runs (116 atoms): 225 to 488 s each on 16 vCPUs (AMD EPYC, Intel Xeon).", "melt and quench of the film with PET-MAD, 16 runs (145 atoms): 2,550 to 3,404 s each on 4 vCPUs (AMD EPYC).", "relaxation of the sheet on the film with PET-MAD and D3, 16 runs (181 atoms): 403 to 692 s each on 4 vCPUs (AMD EPYC).", "r²SCAN+rVV10 relaxation of the stack in our DFT code, 16 runs (181 atoms): 81 to 337 s each on 16 vCPUs (AMD EPYC, Intel Xeon)."]}